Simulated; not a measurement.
{"formula": "MoCoZn2", "space_group": "P4mm", "property": "orbital make-up of the electronic states", "method": {"name": "r²SCAN, with Löwdin's projections of the states", "program": "our DFT code", "known_error": "In our tests on 61 crystals, our DFT code and VASP agreed within 0.05 eV on a centre and 1 point on a share nine times in ten, but another choice of orbitals often changes a share by 10 to 60% of itself, and typically moves a centre by 0.1 eV, or by 0.3 for an early metal's d and 0.7 for a metal's p."}, "notes": ["Our DFT code projects the states on free atoms' orbitals, made orthogonal by Löwdin's method, and our own script averages over energy, so counts and shares are approximate.", "A shell's centre is the mean energy of the middle 80% of its filled states, over all its element's atoms, and its marks are the means around their 10% and 90% points. Its count includes its share of the bonds, so a formally empty shell has one too.", "In our tests against measurement (in arXiv:1505.05245 and arXiv:2007.11150), r²SCAN put the d states of Zn and Cd 1.6 to 3.2 eV too high.", "Energies are from the Fermi level, and states are counted down to −12 eV, or −17 for Mo 4d and Zn 3d. A shell may have gaps between its marks, so its centre is a mean and needn't be a level. Weight in a distant band can pull a mark far out, and the centre too.", "Densities of states are of both spins, and are converged to about 5%, except beside narrow peaks and in dips. Those at the Fermi level are averaged over about 0.1 eV, so beside a steep edge they take in its tail.", "The rest of the states lies in shells that aren't named, such as most elements' outer s, or in no orbital, as between the atoms. Most metals' empty p shells aren't projected on, so their neighbours' counts and shares take in part of that weight.", "The remaining notes are on the crystal's structure and ground state.", "r²SCAN puts the magnetic metals Cr, Fe and Co too low in energy beside many of their compounds, so one that has been made can seem unstable, most of all where that element is among its competing phases.", "r²SCAN can give a metal moments that are too large, or that the real one lacks, and can choose the wrong order."], "values": {"filled_shells": {"Mo 4d": {"electrons_per_atom": 5.6, "centre_eV": -2.66, "lower_mark_eV": -5.1, "upper_mark_eV": -0.7}, "Co 3d": {"electrons_per_atom": 7.8, "centre_eV": -2.62, "lower_mark_eV": -4.3, "upper_mark_eV": -1.2}, "Zn 3d": {"electrons_per_atom": 10.0, "centre_eV": -7.71, "lower_mark_eV": -8.3, "upper_mark_eV": -7.1}}, "states_at_the_fermi_level_per_eV_per_atom": 0.29, "mean_states_per_eV_per_atom_in_ranges_from_the_fermi_level": {"−1.5 to 0 eV": 0.65, "−0.3 to 0 eV": 0.34, "0 to 0.3 eV": 0.28, "0 to 1.5 eV": 0.59}, "shares_at_the_fermi_level_percent": {"Mo 4d": 44, "Co 3d": 31, "Zn 3d": 1, "the rest": 23}, "states_at_the_fermi_level_per_eV_per_atom_of_its_element": {"Mo 4d": 0.52, "Co 3d": 0.37, "Zn 3d": 0.008}}, "structure": {"cell": {"a": 2.772, "c": 6.941}, "sites": [["Mo", "1a", 0, 0, 0], ["Co", "1b", 0.5, 0.5, 0.2371], ["Zn", "1a", 0, 0, 0.4634], ["Zn", "1b", 0.5, 0.5, 0.7196]], "relaxed_in": "r²SCAN", "starting_structure": "a calculated one from the Alexandria database"}, "ground_state": {"method": "r²SCAN", "program": "our DFT code", "energy_above_hull_meV_per_atom": 67, "magnetic_order": "antiferromagnetic"}, "notes_on_the_results": {"notes": ["Within 1.5 eV of the Fermi level the density of states, per eV and atom and averaged over about 0.1 eV, is highest (1.29) at −1.45 eV. It stays above half of that from −2.58 to −0.88 eV, which reaches beyond those 1.5 eV. Within 1.5 eV of the Fermi level it is lowest (0.26) at +0.35 eV."]}, "run_times": {"this_property": ["Our DFT code, r²SCAN single point with density of states (8 atoms, 405 k-points, 2,890-point k-mesh for the density of states, spin-polarised): 44 s on 16 vCPUs (Intel Xeon)."]}}